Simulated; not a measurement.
{"series": "GaN with 6 X on cation sites and 6 Hf on cation sites, in a cell of 48 formula units, stress-free", "what_changes": "the element X", "about": "These values are gathered from the members' own records, and the series may have further members that aren't given here. A pair of members is compared in the methods that have both. The methods disagree on it if two put it in opposite orders, each by more than any stated margin, and it's otherwise too close to tell if one is within that margin. Signs are counted likewise. A percentage is null where the mean size is within the margin. Agreement between methods doesn't show that they're right.", "quantities": [{"quantity": "the rock salt phase's energy over the wurtzite phase's, in meV per formula unit", "methods_and_checks": ["DFT, from structures that the learned potential PET-MAD proposed. Each semilocal functional has its own relaxations, and any other method is a single point on those of r²SCAN+rVV10. Rock salt's cations are always quasi-random. The nearest checks against measurements follow, for r²SCAN+rVV10. The dopant's share past which rock salt is lower than wurtzite, against where it first appears in films: 33% off on 4 values (mark 25%). This missed our marks. It's 49% against 35 to 40% in AlScN, 37% against 58% in ZnMgO, and 19% against 30% in AlCrN."], "members": [{"member": "Mg", "r²SCAN+rVV10": 494.5, "r²SCAN": 549.8, "PBEsol": 468.4, "LDA": 471.8, "HSE06": 550.6}, {"member": "Ca", "note": "Its own record lists a doubt. In r²SCAN, the rock salt phase distorted past our own limit of 0.40 Å rms. In PBEsol, the rock salt phase distorted past our own limit of 0.40 Å rms.", "r²SCAN+rVV10": 463.8, "LDA": 434.9, "HSE06": 516.1}, {"member": "Zn", "r²SCAN+rVV10": 590.7, "r²SCAN": 647.0, "PBEsol": 568.7, "LDA": 579.4, "HSE06": 647.1}, {"member": "Be", "r²SCAN+rVV10": 617.2, "r²SCAN": 660.5, "PBEsol": 588.0, "LDA": 599.1, "HSE06": 656.5}, {"member": "Sr", "note": "No value, as the rock salt phase distorted past our own limit of 0.40 Å rms."}], "agreement": {"margin": 2.0, "all methods": {"on_each_member's_sign": {"agree": 4, "disagree": 0}, "on_each_pair's_order": {"agree": 6, "disagree": 0}}, "LDA against r²SCAN+rVV10": {"on_each_member's_sign": {"agree": 4, "disagree": 0}, "on_each_pair's_order": {"agree": 6, "disagree": 0}, "mean_difference": -20.3, "mean_absolute_difference_as_percent_of_the_mean_size": 3.7, "mean_absolute_difference_in_changes_between_members_as_percent_of_their_mean_size": 10.3}, "HSE06 against r²SCAN+rVV10": {"on_each_member's_sign": {"agree": 4, "disagree": 0}, "on_each_pair's_order": {"agree": 6, "disagree": 0}, "mean_difference": 51.0, "mean_absolute_difference_as_percent_of_the_mean_size": 9.4, "mean_absolute_difference_in_changes_between_members_as_percent_of_their_mean_size": 9.9}, "r²SCAN against r²SCAN+rVV10": {"on_each_member's_sign": {"agree": 3, "disagree": 0}, "on_each_pair's_order": {"agree": 3, "disagree": 0}, "mean_difference": 51.6, "mean_absolute_difference_as_percent_of_the_mean_size": 9.1, "mean_absolute_difference_in_changes_between_members_as_percent_of_their_mean_size": 10.6}, "PBEsol against r²SCAN+rVV10": {"on_each_member's_sign": {"agree": 3, "disagree": 0}, "on_each_pair's_order": {"agree": 3, "disagree": 0}, "mean_difference": -25.8, "mean_absolute_difference_as_percent_of_the_mean_size": 4.5, "mean_absolute_difference_in_changes_between_members_as_percent_of_their_mean_size": 5.9}}}, {"quantity": "the wurtzite phase's gap, in eV", "methods_and_checks": ["DFT, from structures that the learned potential PET-MAD proposed. Each semilocal functional has its own relaxations, and any other method is a single point on those of r²SCAN+rVV10. The gap counts a defect's level. The nearest checks against measurements follow. The HSE06 gap, against AlScN, AlBN, AlYN and ZnMgO films: 12% off on 13 values (mark 10%); the changes are 39% off; 7 of 8 go the right way. This missed our marks."], "members": [{"member": "Mg", "r²SCAN+rVV10": 2.03, "r²SCAN": 2.03, "PBEsol": 1.57, "LDA": 1.76, "HSE06": 2.86}, {"member": "Ca", "r²SCAN+rVV10": 1.57, "r²SCAN": 1.57, "PBEsol": 1.17, "LDA": 1.35, "HSE06": 2.39}, {"member": "Zn", "r²SCAN+rVV10": 1.66, "r²SCAN": 1.67, "PBEsol": 1.25, "LDA": 1.43, "HSE06": 2.54}, {"member": "Be", "r²SCAN+rVV10": 2.37, "r²SCAN": 2.37, "PBEsol": 1.91, "LDA": 2.09, "HSE06": 3.17}, {"member": "Sr", "r²SCAN+rVV10": 1.16, "r²SCAN": 1.17, "PBEsol": 0.81, "LDA": 0.97, "HSE06": 1.97}], "agreement": {"margin": 0.03, "all methods": {"on_each_member's_sign": {"agree": 5, "disagree": 0}, "on_each_pair's_order": {"agree": 10, "disagree": 0}}, "r²SCAN against r²SCAN+rVV10": {"on_each_member's_sign": {"agree": 5, "disagree": 0}, "on_each_pair's_order": {"agree": 10, "disagree": 0}, "mean_difference": 0.004, "mean_absolute_difference_as_percent_of_the_mean_size": 0.2, "mean_absolute_difference_in_changes_between_members_as_percent_of_their_mean_size": 1.0}, "PBEsol against r²SCAN+rVV10": {"on_each_member's_sign": {"agree": 5, "disagree": 0}, "on_each_pair's_order": {"agree": 10, "disagree": 0}, "mean_difference": -0.416, "mean_absolute_difference_as_percent_of_the_mean_size": 23.7, "mean_absolute_difference_in_changes_between_members_as_percent_of_their_mean_size": 9.7}, "LDA against r²SCAN+rVV10": {"on_each_member's_sign": {"agree": 5, "disagree": 0}, "on_each_pair's_order": {"agree": 10, "disagree": 0}, "mean_difference": -0.238, "mean_absolute_difference_as_percent_of_the_mean_size": 13.5, "mean_absolute_difference_in_changes_between_members_as_percent_of_their_mean_size": 8.0}, "HSE06 against r²SCAN+rVV10": {"on_each_member's_sign": {"agree": 5, "disagree": 0}, "on_each_pair's_order": {"agree": 10, "disagree": 0}, "mean_difference": 0.828, "mean_absolute_difference_as_percent_of_the_mean_size": 47.1, "mean_absolute_difference_in_changes_between_members_as_percent_of_their_mean_size": 6.3}}}, {"quantity": "the barrier to uniform reversal by the layered hexagonal structure, in meV per formula unit", "methods_and_checks": ["DFT, from structures that the learned potential PET-MAD proposed. Each semilocal functional has its own relaxations, and any other method is a single point on those of r²SCAN+rVV10. A barrier is its top over the starting state, so it leaves out the larger climb from any lower structure on the way. Barriers have no measured values. The nearest checks against measurements follow, for r²SCAN+rVV10. The steepest slope of a uniform reversal's energy against its polarisation, in stress-free cells, against alloy films' coercive fields: 4.0 times as large on 9 values (mark 50%). This missed our marks. In clamped AlScN it's 6 times. Films switch by nuclei and moving walls. That slope's relative changes, against those of coercive fields: the changes are 39% off; 12 of 14 go the right way. This met our marks."], "members": [{"member": "Mg", "r²SCAN+rVV10": 276.5, "r²SCAN": 285.8, "PBEsol": 259.7, "LDA": 266.8, "HSE06": 280.5}, {"member": "Ca", "r²SCAN+rVV10": 278.3, "r²SCAN": 288.2, "PBEsol": 257.5, "LDA": 262.5, "HSE06": 285.7}, {"member": "Zn", "r²SCAN+rVV10": 313.2, "r²SCAN": 320.4, "PBEsol": 295.9, "LDA": 307.1, "HSE06": 314.0}, {"member": "Be", "r²SCAN+rVV10": 327.5, "r²SCAN": 329.9, "PBEsol": 309.2, "LDA": 321.8, "HSE06": 324.1}, {"member": "Sr", "r²SCAN+rVV10": 327.8, "r²SCAN": 335.1, "PBEsol": 302.8, "LDA": 312.1, "HSE06": 332.1}], "agreement": {"margin": 2.0, "all methods": {"on_each_member's_sign": {"agree": 5, "disagree": 0}, "on_each_pair's_order": {"agree": 8, "disagree": 2}}, "r²SCAN against r²SCAN+rVV10": {"on_each_member's_sign": {"agree": 5, "disagree": 0}, "on_each_pair's_order": {"agree": 8, "disagree": 0, "too_close_to_tell": 2}, "mean_difference": 7.22, "mean_absolute_difference_as_percent_of_the_mean_size": 2.4, "mean_absolute_difference_in_changes_between_members_as_percent_of_their_mean_size": 11.3}, "PBEsol against r²SCAN+rVV10": {"on_each_member's_sign": {"agree": 5, "disagree": 0}, "on_each_pair's_order": {"agree": 8, "disagree": 0, "too_close_to_tell": 2}, "mean_difference": -19.6, "mean_absolute_difference_as_percent_of_the_mean_size": 6.4, "mean_absolute_difference_in_changes_between_members_as_percent_of_their_mean_size": 13.1}, "LDA against r²SCAN+rVV10": {"on_each_member's_sign": {"agree": 5, "disagree": 0}, "on_each_pair's_order": {"agree": 8, "disagree": 0, "too_close_to_tell": 2}, "mean_difference": -10.6, "mean_absolute_difference_as_percent_of_the_mean_size": 3.5, "mean_absolute_difference_in_changes_between_members_as_percent_of_their_mean_size": 19.6}, "HSE06 against r²SCAN+rVV10": {"on_each_member's_sign": {"agree": 5, "disagree": 0}, "on_each_pair's_order": {"agree": 8, "disagree": 0, "too_close_to_tell": 2}, "mean_difference": 2.62, "mean_absolute_difference_as_percent_of_the_mean_size": 1.3, "mean_absolute_difference_in_changes_between_members_as_percent_of_their_mean_size": 16.5}}}, {"quantity": "the barrier on the lowest free path found, in meV per formula unit", "methods_and_checks": ["DFT, from structures that the learned potential PET-MAD proposed. Each semilocal functional has its own relaxations, and any other method is a single point on those of r²SCAN+rVV10. A barrier is its top over the starting state, so it leaves out the larger climb from any lower structure on the way. On a free path the rows of atoms needn't reverse in step, so its barrier depends on the cell's size. The main method is r²SCAN+rVV10. The other methods have only the saddle that is highest in the main one. Barriers have no measured values. The nearest checks against measurements follow, for r²SCAN+rVV10. The steepest slope of a uniform reversal's energy against its polarisation, in stress-free cells, against alloy films' coercive fields: 4.0 times as large on 9 values (mark 50%). This missed our marks. In clamped AlScN it's 6 times. Films switch by nuclei and moving walls. That slope's relative changes, against those of coercive fields: the changes are 39% off; 12 of 14 go the right way. This met our marks."], "members": [{"member": "Mg", "r²SCAN+rVV10": 89.1, "r²SCAN": 84.7, "PBEsol": 83.3, "LDA": 88.2, "HSE06": 81.6}, {"member": "Ca", "r²SCAN+rVV10": 75.2, "r²SCAN": 71.7, "PBEsol": 69.1, "LDA": 73.8, "HSE06": 69.8}, {"member": "Zn", "r²SCAN+rVV10": 92.9, "r²SCAN": 87.5, "PBEsol": 87.0, "LDA": 93.1, "HSE06": 83.6}, {"member": "Be", "r²SCAN+rVV10": 90.5, "r²SCAN": 84.7, "PBEsol": 85.0, "LDA": 91.0, "HSE06": 81.2}, {"member": "Sr", "r²SCAN+rVV10": 65.9, "r²SCAN": 63.7, "PBEsol": 63.8, "LDA": 66.6, "HSE06": 61.1}], "agreement": {"margin": 2.0, "all methods": {"on_each_member's_sign": {"agree": 5, "disagree": 0}, "on_each_pair's_order": {"agree": 7, "disagree": 0, "too_close_to_tell": 3}}, "r²SCAN against r²SCAN+rVV10": {"on_each_member's_sign": {"agree": 5, "disagree": 0}, "on_each_pair's_order": {"agree": 9, "disagree": 0, "too_close_to_tell": 1}, "mean_difference": -4.26, "mean_absolute_difference_as_percent_of_the_mean_size": 5.1, "mean_absolute_difference_in_changes_between_members_as_percent_of_their_mean_size": 13.1}, "PBEsol against r²SCAN+rVV10": {"on_each_member's_sign": {"agree": 5, "disagree": 0}, "on_each_pair's_order": {"agree": 8, "disagree": 0, "too_close_to_tell": 2}, "mean_difference": -5.08, "mean_absolute_difference_as_percent_of_the_mean_size": 6.1, "mean_absolute_difference_in_changes_between_members_as_percent_of_their_mean_size": 12.1}, "LDA against r²SCAN+rVV10": {"on_each_member's_sign": {"agree": 5, "disagree": 0}, "on_each_pair's_order": {"agree": 9, "disagree": 0, "too_close_to_tell": 1}, "mean_difference": -0.18, "mean_absolute_difference_as_percent_of_the_mean_size": 0.9, "mean_absolute_difference_in_changes_between_members_as_percent_of_their_mean_size": 8.1}, "HSE06 against r²SCAN+rVV10": {"on_each_member's_sign": {"agree": 5, "disagree": 0}, "on_each_pair's_order": {"agree": 8, "disagree": 0, "too_close_to_tell": 2}, "mean_difference": -7.26, "mean_absolute_difference_as_percent_of_the_mean_size": 8.8, "mean_absolute_difference_in_changes_between_members_as_percent_of_their_mean_size": 18.6}}}, {"quantity": "the polarisation that reverses by the layered hexagonal structure, in μC/cm²", "methods_and_checks": ["DFT, from structures that the learned potential PET-MAD proposed. Each semilocal functional has its own relaxations, and any other method is a single point on those of r²SCAN+rVV10. The nearest checks against measurements follow, for r²SCAN+rVV10. The polarisation, against the remanent one of AlScN, AlBN, AlYN, AlGdN, GaScN and ZnMgO films: 7% off on 15 values (mark 10%); the changes are 37% off; 6 of 6 go the right way. This met our marks."], "members": [{"member": "Mg", "r²SCAN+rVV10": 123.2, "r²SCAN": 123.0, "PBEsol": 123.1, "LDA": 125.3}, {"member": "Ca", "r²SCAN+rVV10": 118.6, "r²SCAN": 118.3, "PBEsol": 118.6, "LDA": 120.7}, {"member": "Zn", "r²SCAN+rVV10": 124.9, "r²SCAN": 124.5, "PBEsol": 124.8, "LDA": 127.2}, {"member": "Be", "r²SCAN+rVV10": 127.1, "r²SCAN": 126.7, "PBEsol": 126.9, "LDA": 129.2}, {"member": "Sr", "r²SCAN+rVV10": 118.5, "r²SCAN": 117.9, "PBEsol": 118.3, "LDA": 120.6}], "agreement": {"margin": 0.3, "all methods": {"on_each_member's_sign": {"agree": 5, "disagree": 0}, "on_each_pair's_order": {"agree": 9, "disagree": 0, "too_close_to_tell": 1}}, "r²SCAN against r²SCAN+rVV10": {"on_each_member's_sign": {"agree": 5, "disagree": 0}, "on_each_pair's_order": {"agree": 9, "disagree": 0, "too_close_to_tell": 1}, "mean_difference": -0.38, "mean_absolute_difference_as_percent_of_the_mean_size": 0.3, "mean_absolute_difference_in_changes_between_members_as_percent_of_their_mean_size": 3.8}, "PBEsol against r²SCAN+rVV10": {"on_each_member's_sign": {"agree": 5, "disagree": 0}, "on_each_pair's_order": {"agree": 9, "disagree": 0, "too_close_to_tell": 1}, "mean_difference": -0.12, "mean_absolute_difference_as_percent_of_the_mean_size": 0.1, "mean_absolute_difference_in_changes_between_members_as_percent_of_their_mean_size": 2.1}, "LDA against r²SCAN+rVV10": {"on_each_member's_sign": {"agree": 5, "disagree": 0}, "on_each_pair's_order": {"agree": 9, "disagree": 0, "too_close_to_tell": 1}, "mean_difference": 2.14, "mean_absolute_difference_as_percent_of_the_mean_size": 1.7, "mean_absolute_difference_in_changes_between_members_as_percent_of_their_mean_size": 1.7}}}]}